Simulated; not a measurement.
{"formula": "LiInS2", "space_group": "Pna2_1", "property": "relaxed structure and ground state", "method": {"name": "PBE0", "program": "dft", "in_general": "The crystal is relaxed with density functional theory in a plane-wave PAW code, using PBE0, a hybrid functional with a quarter of exact exchange, with spin. DFT starts from a learned potential's guess (PET-MAD or PET-OMat) where that lies near the starting structure, and from the starting structure too where the guess goes far. A few collinear magnetic orders are tried wherever a moment survives, and the relaxation keeps the starting symmetry unless such an order lowers it. All this is at 0 K, for perfectly ordered crystals, without zero-point energy, spin–orbit coupling, a Hubbard U or long-range dispersion forces. Here r²SCAN relaxes each crystal first and searches its magnetic orders. PBE0 then relaxes it again on a coarser k-mesh, and its energy is corrected to the usual mesh by the change that r²SCAN shows between the two. In HSE06, where we tested it, that leaves an error of about 2 meV per atom in an insulator, and up to 20 in a metal. Where both functionals give a crystal no moments and a gap of over 0.15 eV, and r²SCAN shows that the coarser mesh displaces its structure, that is corrected in the same way."}, "values": {"volume_Å3_per_atom": 22.84, "density_g_per_cm3": 3.38, "formation_energy_eV_per_atom": -1.092, "band_gap_eV": 4.03, "least_direct_gap_eV": 4.03, "magnetic_order": "none"}, "structure": {"cell": {"a": 6.928, "b": 8.091, "c": 6.52}, "sites": [["Li", "4a", 0.0853, 0.1242, 0], ["In", "4a", 0.0809, 0.6257, 0.002], ["S", "4a", 0.0804, 0.6273, 0.3813], ["S", "4a", 0.0837, 0.1236, 0.3758]], "relaxed_in": "PBE0", "starting_structure": "a measured one from the Crystallography Open Database", "before_relaxation": {"space_group": "Pna2_1", "cell": {"a": 6.887, "b": 8.05, "c": 6.474}, "sites": [["Li", "4a", 0.0912, 0.1121, 0], ["In", "4a", 0.0805, 0.6256, 0.0119], ["S", "4a", 0.0802, 0.6296, 0.3923], ["S", "4a", 0.0842, 0.1263, 0.3862]]}}, "measured": ["Measured at an unlisted temperature: a = 6.887 Å, b = 8.050 Å and c = 6.474 Å (Doklady Akademii Nauk SSSR 280, 398, 1985; COD 1508502). The relaxed volume is 1.8% larger. In the measured cell, the relaxed fractional coordinates put every atom within 0.12 Å of its measured place."], "notes_on_the_results": {"notes": ["Relaxed LiInS₂: space group Pna2_1, 16 atoms in the primitive cell, 22.84 Å³ per atom, 3.38 g/cm³", "Neighbours: Li has 4 S (2 at 2.44, 1 at 2.45 and 1 at 2.46 Å) [LiS₄ tetrahedron]. In has 4 S (1 at 2.46 and 3 at 2.47 Å) [InS₄ tetrahedron]. S1 has 2 Li at 2.44 Å and 2 In at 2.46 and 2.47 Å. S2 has 2 Li at 2.45 and 2.46 Å and 2 In at 2.47 Å. The shortest Li–In distance is 3.98 Å.", "Formation energy: −1.092 eV per atom, from bcc Li (space group Im-3m), tetragonal In (space group I4/mmm) and orthorhombic S₈ (space group Fddd).", "Magnetism: no moments.", "r²SCAN had relaxed the crystal to 22.90 Å³ per atom.", "Band gap (PBE0): 4.03 eV, direct, at Γ. On this structure r²SCAN's gap is 2.79 eV, and direct."]}, "run_times": {"this_calculation": ["r²SCAN single point, 4 runs (16 atoms): from 6 s (3×3×3 k-mesh) to 23 s (36 k-points, spin-polarised) on 4 vCPUs, summing to 64 s.", "r²SCAN relaxation (16 atoms, 36 k-points, 4 steps): 15 s on 4 vCPUs (AMD EPYC 9R45).", "PBE0 relaxation (16 atoms, 3×3×3 k-mesh, 4 steps): 34 s on 16 vCPUs (AMD EPYC).", "r²SCAN single point with band energies (16 atoms, 36 k-points, bands at 66 k-points): 10 s on 16 vCPUs (AMD EPYC).", "r²SCAN single point with band energies (16 atoms, 36 k-points, bands at 4 k-points): 25 s on 4 vCPUs (Intel Xeon).", "PBE0 single point (16 atoms, 36 k-points): 38 s on 16 vCPUs (Intel Xeon).", "Together these used 29 vCPU-minutes."]}}